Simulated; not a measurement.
{"step": "C2H2* → CHC* + H*", "face": "Ni(111)", "about": "Part of a network of reactions for the thermal atomic layer deposition of Ni on itself. The slab was cut from the crystal at rev-vdW-DF2's lattice (a = 3.497 Å), and is 6.1 Å thick, with its lowest 50% of atoms held. It's a magnet in rev-vdW-DF2, with up to 0.7 μB on an atom, and the learned potentials that proposed its structures take no spin. In rev-vdW-DF2's tests of this slab with Cl, CO and an adatom, a finer k-mesh than the energies' moved an energy of adsorption by up to 0.01 eV (0.8%), a wider cell (where the site was the same) by 0.007 eV (0.4%), and more held layers by 0.01 eV (0.6%), where the percentages are of those energies' mean size. r²SCAN+rVV10 makes the clean slab a stronger magnet than rev-vdW-DF2 does (0.81 μB an atom against 0.65), and can stand apart on it: counted from CH₄ and H₂, it puts a C atom 0.48 eV higher, against at most 0.13 on the pure metals without spin.", "method": "Plane-wave PAW DFT in our DFT code. rev-vdW-DF2 made the structures and vibrations, from starts that learned potentials proposed, and r²SCAN+rVV10, optB88-vdW and RPBE are single points on those structures. optB88-vdW is close kin to rev-vdW-DF2, so their agreement shows little, and RPBE has no dispersion, so it binds large fragments too weakly. A star marks what is adsorbed. Each fragment is alone in its cell on a clean face, where a film that grows is crowded and rough. Energies are electronic, with no zero-point energy unless they say so. The slab is Ni64, with its lowest 32 atoms held, in a cell of 0.85 nm² by 22.5 Å, with a dipole correction. Its k-mesh is 2×2 shifted for structures and 3×3 shifted for energies, which are extrapolated from a Gaussian smearing of 0.2 eV. Each energy had a search for lower electronic states. rev-vdW-DF2's also tested for a magnet, and the other methods have spin only where it found one. Wavenumbers are with the slab held still, so by the reduced mass the stretch of a bond to one of its atoms is too low, by up to about half where that atom is much the lighter. Reactants and products are each at their lowest found, and apart, from runs that aren't among those timed here. Free molecules and solids were relaxed in rev-vdW-DF2 too, in cells and meshes of their own, and each method has one cutoff for them and the slab. Atoms count as bonded within 1.22 times the sum of their covalent radii plus 0.1 Å, and hollows of different stacking aren't told apart.", "search": "The learned potential PET-MAD began 18 scans and 40 guesses with the bonds half made, and refined the lowest, which it also tried at 24 other places. Another learned potential climbed from 32 copies of the lowest tops. DFT tried 4 of the lowest paths, and a lower one may exist. Moves between sites and conformers are taken to be faster than the step. One calculator jumped between all these structures, which is the likely cause of any warning on its trajectory's energy.", "known_errors": ["Against 15 barriers of small molecules on Ru, Rh, Ir and NiAl, derived from measurements (three are those of functionals that match molecular beams, one of them RPBE), the mean absolute error was 0.41 eV (46% of the mean size) in rev-vdW-DF2, 0.50 (55%) in r²SCAN+rVV10, 0.35 (39%) in optB88-vdW and 0.16 (18%) in RPBE. On average rev-vdW-DF2 put the 7 from the gas 0.56 eV (77%) too low, the 5 splittings on the surface 0.29 eV (31%) too low and the 3 recombinations 0.28 eV (22%) too high. In rev-vdW-DF2, 29 differences between them of over 0.2 eV (0.87 on average) were 58% off, and 86% had the right sign. So rev-vdW-DF2 missed our pass mark (0.2 eV and 25%, with differences under 50% off and 85% right in sign). RPBE met it. Trends between faces are barely tested. No measured case had a halogen, a precursor or a large ligand, or was on Mo or a silicide.", "A random 162 steps were searched again on PET-MAD alone, about three times as hard and from another seed. In rev-vdW-DF2 its top was over 0.1 eV lower (about 14% of a typical barrier) in 24, and that much higher in 11. Only 10 of the lower ones were converged saddles that lead to the products, and those were at most 0.5 eV lower.", "As a test of the program alone, VASP made r²SCAN+rVV10 single points on the same structures for 1099 steps of smaller fragments without spin. Its barriers differed from our DFT code's by a mean 0.004 eV (0.6% of their mean size), and by at most 0.03."], "outcome": "The top is a saddle that was converged on DFT's forces, with a negative curvature along its mode. DFT relaxations from its two sides gave the structures before and after it. Those could stop at 0.05 eV/Å, so either may be a shelf and no true minimum.", "top_above_the_reactants_eV": {"rev-vdW-DF2": 1.13, "r²SCAN+rVV10": 1.13, "optB88-vdW": 1.17, "RPBE": 1.24, "range": "0.11 eV, 9% of their mean size (0.04 eV without RPBE)"}, "top_above_the_free_molecule_eV": {"rev-vdW-DF2": -1.7, "r²SCAN+rVV10": -1.87, "optB88-vdW": -1.48, "RPBE": -0.75, "range": "1.12 eV, 77% of their mean size (0.39 eV without RPBE)", "signs": "agree"}, "reaction_energy_eV": {"rev-vdW-DF2": 0.31, "r²SCAN+rVV10": 0.29, "optB88-vdW": 0.34, "RPBE": 0.39, "range": "0.10 eV, 30% of their mean size (0.05 eV without RPBE)", "signs": "agree"}, "rates": {"about": "By transition-state theory, at kT/h over the highest in free energy of the top and the two sides, with no tunnelling, diffusion or count of equivalent paths. Where two fragments meet, a constant is per site, and is to be multiplied by both coverages. The adsorbate's atoms vibrate harmonically on a rigid slab, with imaginary modes and those under 50 cm⁻¹ raised to that, which understates the entropy of what is loosely bound.", "°C": [200, 300, 400], "forward": {"rev-vdW-DF2_zero_point_change_to_the_top_eV": -0.15, "rev-vdW-DF2_prefactor_over_the_top_at_300_°C_per_s": "2.5e+13", "log10_rate_constant_per_s": {"rev-vdW-DF2": [2.8, 4.8, 6.1], "r²SCAN+rVV10": [2.9, 4.8, 6.2], "optB88-vdW": [2.4, 4.4, 5.8], "RPBE": [1.7, 3.8, 5.3], "range": [1.2, 1.0, 0.9], "range_without_RPBE": [0.5, 0.4, 0.4]}}, "backward": {"rev-vdW-DF2_zero_point_change_to_the_top_eV": -0.04, "rev-vdW-DF2_prefactor_over_the_top_at_300_°C_per_s": "2.6e+13", "log10_rate_constant_per_s": {"rev-vdW-DF2": [5.1, 6.6, 7.7], "r²SCAN+rVV10": [4.9, 6.5, 7.6], "optB88-vdW": [4.9, 6.5, 7.6], "RPBE": [4.8, 6.3, 7.5], "range": [0.3, 0.3, 0.2], "range_without_RPBE": [0.2, 0.1, 0.1]}}, "from_the_gas": {"about": "Of an ideal gas that is trapped at every collision, and then either leaves or takes this step, on 15 sites a nm².", "collisions_per_site_and_s_at_10_Pa": [16000.0, 14000.0, 13000.0], "log10_chance_per_collision": {"rev-vdW-DF2": [0.0, 0.0, 0.0], "r²SCAN+rVV10": [0.0, 0.0, 0.0], "optB88-vdW": [0.0, 0.0, 0.0], "RPBE": [0.0, 0.0, 0.0], "range": [0.0, 0.0, 0.0], "range_without_RPBE": [0.0, 0.0, 0.0]}}}, "in_rev-vdW-DF2": {"apart": {"C2H2*": "C to 3 Ni (×2)", "CHC*": "C to 3 Ni (×2)", "H*": "H to 3 Ni"}, "along_the_path": {"before": {"eV_against_the_top_on_the_structures_mesh": -1.13, "parting_C1–H2_Å": 1.1, "bonded": "C to 3 Ni (×2)"}, "top": {"eV_against_the_top_on_the_structures_mesh": 0.0, "parting_C1–H2_Å": 1.77, "bonded": "C to 3 Ni (×2); H to 1 Ni"}, "after": {"eV_against_the_top_on_the_structures_mesh": -0.8, "parting_C1–H2_Å": 3.02, "bonded": "C to 3 Ni (×2); H to 3 Ni"}}, "at_the_top": {"bonds_to_the_slab_Å": {"C1–Ni(s)": [1.78, 1.89, 1.89], "H2–Ni(s)": [1.49], "C3–Ni(s)": [2.02, 2.09, 2.09]}, "own_bonds_Å": {"C1–C3": 1.36, "C3–H4": 1.09}, "bader_charge_e": -0.64, "bader_charges_e": {"C1": -0.43, "H2": -0.01, "C3": -0.3, "H4": 0.11}, "work_function_eV": {"clean": 5.33, "with_it": 4.94}, "d_band_centre_of_the_bonded_atoms_when_clean_eV": -1.46, "moment_of_the_cell_μB": {"clean": 41.45, "with_it": 39.76}, "largest_move_of_a_slab_atom_Å": 0.19, "wavenumbers_cm-1": "770i 143 212 353 431 431 509 701 887 1366 1835 3041", "structure_Å": "C1 0.00 0.00 1.11; H2 0.02 1.68 1.67; C3 0.00 -1.31 1.49; H4 0.00 -1.76 2.48; Ni(s) -1.36 -0.71 0.02; Ni(s) 1.36 -0.71 0.02; Ni(s) 0.00 1.52 0.18; Ni(s) 0.00 -2.79 0.12"}}, "notes": ["No barrier was sought between the gas and its adsorbed state."], "run_times": ["a search for a fragment's poses with the learned potential PET-MAD (68 atoms): 101 s on 16 vCPUs (AMD EPYC).", "a search for a step's saddles with the learned potential PET-MAD (68 atoms): 904 s on 16 vCPUs (Intel Xeon).", "rev-vdW-DF2 search for a saddle and its ends in our DFT code, with the learned potential PET-MAD choosing the steps, 2 runs (68 atoms): 1,236 to 1,323 s each on 16 vCPUs (Intel Xeon).", "rev-vdW-DF2 relaxation of a slab in our DFT code (64 atoms): 78 s on 16 vCPUs (AMD EPYC).", "rev-vdW-DF2 single point on a slab in our DFT code, with a search for lower electronic states, 3 runs (64 to 68 atoms): 145 to 221 s each on 16 vCPUs (AMD EPYC, Intel Xeon).", "r²SCAN+rVV10 single point on a slab in our DFT code, with a search for lower electronic states, 2 runs (64 to 68 atoms): 550 to 984 s each on 16 vCPUs (Intel Xeon).", "optB88-vdW single point on a slab in our DFT code, with a search for lower electronic states, 2 runs (64 to 68 atoms): 158 to 179 s each on 16 vCPUs (AMD EPYC).", "RPBE single point on a slab in our DFT code, with a search for lower electronic states, 2 runs (64 to 68 atoms): 126 to 316 s each on 16 vCPUs (AMD EPYC, Intel Xeon).", "searches for saddles and their ends with a learned potential, and not DFT (68 atoms): 16 s on one shared H100.", "rev-vdW-DF2 force constants of an adsorbate by finite differences in our DFT code (68 atoms): 437 s on 16 vCPUs (AMD EPYC)."]}